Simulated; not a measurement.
{"formula": "BaNiGe", "space_group": "Pnma", "property": "core-level shift in X-ray photoemission", "of": {"line": "Ba 3d", "reference": "barium, in space group 229"}, "method": {"name": "r²SCAN without spin–orbit coupling, with a core electron lifted to the Fermi level on one atom in a supercell of 48 atoms, and the valence electrons relaxed (ΔSCF). Our own script subtracts the reference crystal's result", "program": "VASP 6.6.1", "known_error": "In our tests on 43 lines of metals it missed the measured shifts by 0.3 eV on average, and Pd's and Pt's in intermetallics were about 0.6 too high."}, "notes": ["A positive shift is a higher binding energy than the reference's. The initial-state part is from the level's depth in the ground state, and the screening part is positive where the hole is screened less well than in the reference. Satellites, vibrations and surfaces are left out.", "The level's depth is from the crystal's own cell, and the screening part from two runs of the supercell with the same settings, with the hole and without. There the hole's atom is a species of its own, and the others may have softer PAW files.", "The reference was calculated at its measured structure."], "values": {"binding_energy_from_the_fermi_level_eV": 779.9, "binding_energy_shift_eV": -0.6, "initial_state_part_eV": -0.97, "screening_part_eV": 0.37, "counted_from": "the Fermi level", "reference_counted_from": "the Fermi level"}, "structure": {"cell": {"a": 6.014, "b": 4.175, "c": 12.05}, "sites": [["Ba", "4c", 0.1184, 0.25, 0.1484], ["Ni", "4c", 0.0944, 0.25, 0.4594], ["Ge", "4c", 0.3716, 0.25, 0.8811]], "relaxed_in": "r²SCAN", "starting_structure": "a measured one from the Crystallography Open Database"}, "ground_state": {"method": "r²SCAN", "program": "our DFT code", "energy_above_hull_meV_per_atom": 0, "magnetic_order": "none"}, "run_times": {"this_property": ["VASP, r²SCAN ground state with its core levels, 2 runs: 29 s (1 atom, 15×15×15 k-mesh) and 10 min (12 atoms, 288 k-points) on 16 vCPUs.", "VASP, r²SCAN ΔSCF core-level binding energy from a ground state and a core-hole run, 2 runs (3×3×3 k-mesh): 5.8 min (27 atoms) and 15 min (48 atoms) on 16 vCPUs (AMD EPYC).", "Together these used 8.4 vCPU-hours.", "Its runs, timed or not, include those on its reference."]}}